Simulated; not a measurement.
{"formula": "AuSn", "space_group": "Pnma", "property": "vacancy", "of": {"defect": "Au vacancy", "charge": 0}, "method": {"name": "r²SCAN supercell, relaxed in a fixed cell", "program": "dft", "known_error": "In 25 pure metals the vacancy's energy was 0.3 eV from the measured one on average and up to 1.1 eV off; no alloy or metallic compound was checked, and of magnetic compounds only two oxides, whose O vacancies were 0.3 and 0.9 eV too high."}, "notes": ["It is in a supercell of 48 atoms that repeats every 10.3 Å.", "Its cell was run without spin, so no moment was looked for.", "In the compound the chemical potential of Au is at most its element's, and wherever it is lower, the vacancy costs less by as much.", "The values leave out spin–orbit coupling."], "caution": "Some of these results are doubtful; see the notes after them.", "structure": {"cell": {"a": 8.609, "b": 3.639, "c": 5.614}, "sites": [["Au", "4c", 0.0908, 0.25, 0.1654], ["Sn", "4c", 0.1516, 0.25, 0.6585]], "relaxed_in": "r²SCAN", "starting_structure": "a calculated one from the Alexandria database"}, "values": {"formation_energy_with_its_atom_put_in_its_element_eV": 0.75, "the_same_with_no_atom_moved_eV": 0.89, "element_as": "fcc Au (space group Fm-3m)", "change_of_net_moment_muB": null}, "ground_state": {"method": "r²SCAN", "program": "dft", "energy_above_hull_meV_per_atom": 32, "magnetic_order": "none"}, "notes_on_the_results": {"notes": ["The energy with no atom moved is rough, since it adds the gain by relaxing as found on the relaxation's coarser k-points.", "Relaxing moves the nearest atoms: 6 Sn by between 0.15 Å inwards and 0.01 Å outwards; 2 Au by 0.01 Å inwards.", "The final run's finer k-points raised the vacancy's energy by 0.13 eV, which is included. The vacancy is set against the supercell relaxed without it, which lies 0.04 eV above the undistorted crystal. A learned potential (PET-OMat) gave DFT its first guess, and found no other low minimum by pushing the atoms around this vacancy.", "The remaining notes are on the crystal's structure and ground state.", "The crystal lies 32 meV per atom above another structure of this formula, a measured one (COD 1510301) in space group P6_3/mmc."]}, "run_times": {"this_property": ["The learned potential PET-OMat, relaxations of a supercell with a vacancy (47 atoms, 1 defect position): 36 s on 16 vCPUs (AMD EPYC).", "r²SCAN relaxation in a fixed cell, 2 runs (16 k-points): 35 s (47 atoms, 5 steps) and 45 s (48 atoms, 4 steps) on 16 vCPUs (AMD EPYC).", "r²SCAN single point, 4 runs: from 12 s (8 atoms, 900 k-points) to 3.1 min (47 atoms, 150 k-points) on 16 vCPUs (AMD EPYC), summing to 5.9 min.", "r²SCAN single point (8 atoms, 96 k-points): 8 s on 4 vCPUs (AMD EPYC).", "Together these used 2.1 vCPU-hours.", "Its runs, timed or not, include those on the perfect crystal, but not any shared ones behind its element's energy."]}}